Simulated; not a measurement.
{"formula": "Zn2P2Se6", "space_group": "R-3", "property": "surface energy and band edges", "of": {"face": "(0 0 0 1)", "termination": "3 Se, with P at 0.56 Å beneath it as cut"}, "method": {"name": "r²SCAN+rVV10 on a slab, with HSE06 for the band edges that are marked so", "program": "dft", "known_error": "In our tests on ten faces, ionisation energies were on average 0.4 eV off in HSE06 and 0.8 in r²SCAN, and up to 1.1 and 1.7 too low (MgO), and seven faces' affinities 0.3 and 0.4 eV off on average, and up to 0.9 and 1.2; the surface energy is untested."}, "notes": ["Layers, chains or molecules can stay where the learned potential left them, with forces under the limit, so the outer atoms' moves are unsure.", "The cut breaks no bond between nearest neighbours.", "The slab is bare and stoichiometric. A learned potential (PET-OMat) chose its cut and starting positions, from which r²SCAN+rVV10 relaxed it, with its middle held. A reconstruction may have been missed.", "The remaining notes are on the crystal's structure and ground state.", "The gap in r²SCAN+rVV10 is typically 20 to 30% too narrow, by our tests."], "structure": {"cell": {"a": 6.277, "c": 20.019}, "sites": [["Zn", "6c", 0, 0, 0.1675], ["P", "6c", 0, 0, 0.4445], ["Se", "18f", 0.0035, 0.3313, 0.917]], "relaxed_in": "r²SCAN+rVV10", "starting_structure": "a calculated one from the Open Quantum Materials Database", "slab": {"atoms": 30, "thickness_A": 20.0, "surface_cell": {"a": 6.28, "b": 6.28, "gamma": 120.0}}}, "values": {"surface_energy_J_per_m2": 0.15, "cleavage_energy_meV_per_A2": 18.3, "ionisation_energy_eV": 5.82, "electron_affinity_eV": 4.15, "ionisation_energy_hse06_eV": 6.13, "electron_affinity_hse06_eV": 3.91, "gap_at_face_eV": 1.67, "tensile_surface_stress_averaged_over_directions_N_per_m": 0.0, "outer_atoms_move_out_from_slab_middle_A": {"Se": 0.01}}, "ground_state": {"method": "r²SCAN+rVV10", "program": "dft", "energy_above_hull_meV_per_atom": 0, "magnetic_order": "none"}, "notes_on_the_results": {"notes": ["The remaining notes are on the crystal's structure and ground state.", "An estimate puts this formula's other structure higher. It rests on a stored DFT result in the DFT code's r²SCAN, shifted by a fit to the scale of the DFT code's r²SCAN+rVV10. Only the shift depends on a structure that a learned potential relaxed."]}, "run_times": {"this_property": ["The learned potential PET-OMat, first guess at the structure, which DFT may not use (10 atoms): 11 s on 4 vCPUs (AMD EPYC).", "The learned potential PET-OMat, screening and relaxations of candidate slabs, 3 runs (at most 128 atoms): from 59 s (1 face) to 8.1 min (14 faces) on 16 vCPUs, summing to 10 min.", "r²SCAN+rVV10 relaxation in a fixed cell, 6 runs (cell with vacuum): from 9 s (30 atoms, 9 k-points, 2 steps) to 32 s (50 atoms, 6 k-points, 5 steps) on 16 vCPUs (AMD EPYC), summing to 1.9 min.", "r²SCAN+rVV10 single point, 6 runs: from 8 s (20 atoms, 4 k-points, cell with vacuum) to 22 s (30 atoms, 4 k-points, cell with vacuum) on 4 vCPUs (AMD EPYC), summing to 88 s.", "r²SCAN+rVV10 single point, 6 runs (cell with vacuum): from 8 s (30 atoms, 4 k-points) to 26 s (50 atoms, 12 k-points) on 16 vCPUs (AMD EPYC), summing to 98 s.", "r²SCAN+rVV10 single point with band energies, 3 runs (cell with vacuum): from 11 s (30 atoms, 16 k-points, bands at 8 k-points) to 71 s (50 atoms, 12 k-points, bands at 17 k-points) on 16 vCPUs (AMD EPYC), summing to 1.9 min.", "r²SCAN+rVV10 single point with band energies, 2 runs (10 atoms, bands at 1 k-point): 7 s (50 k-points) and 7 s (36 k-points) on 4 vCPUs (AMD EPYC).", "HSE06 single point with band energies (10 atoms, 50 k-points, bands at 5 k-points): 24 s on 16 vCPUs (AMD EPYC).", "HSE06 single point, 3 runs (4 k-points, cell with vacuum): from 16 s (20 atoms) to 55 s (30 atoms) on 16 vCPUs, summing to 2.0 min.", "Together these used 4.9 vCPU-hours.", "These runs were for 3 cuts of its faces together."]}}